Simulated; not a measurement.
{"formula": "La6CN2F3", "space_group": "C2/m", "property": "orbital make-up of the electronic states", "method": {"name": "r²SCAN, with Löwdin's projections of the states", "program": "our DFT code", "known_error": "In our tests on 61 crystals, our DFT code and VASP agreed within 0.05 eV on a centre and 1 point on a share nine times in ten, but another choice of orbitals often changes a share by 10 to 60% of itself, and typically moves a centre by 0.1 eV, or by 0.3 for an early metal's d and 0.7 for a metal's p."}, "notes": ["Our DFT code projects the states on free atoms' orbitals, made orthogonal by Löwdin's method, and our own script averages over energy, so counts and shares are approximate.", "A shell's centre is the mean energy of the middle 80% of its filled states, over all its element's atoms, and its marks are the means around their 10% and 90% points. Its count includes its share of the bonds, so a formally empty shell has one too.", "What a shell has below the lowest energy that is counted, as in the 2s bands of N, O and F, is left out, so its count can be short.", "Energies are from the Fermi level, and states are counted down to −12 eV. A shell may have gaps between its marks, so its centre is a mean and needn't be a level. Weight in a distant band can pull a mark far out, and the centre too.", "Densities of states are of both spins, and are converged to about 5%, except beside narrow peaks and in dips. Those at the Fermi level are averaged over about 0.1 eV, so beside a steep edge they take in its tail.", "The rest of the states lies in shells that aren't named, such as most elements' outer s, or in no orbital, as between the atoms. Most metals' empty p shells aren't projected on, so their neighbours' counts and shares take in part of that weight.", "The d shell of La is wide enough to take in part of the neighbours' states, so its weight in the filled states and at the Fermi level can be too high.", "The f shell of La is empty in the free atom, so its count is mixed in from other states, and its weight in the filled states and at the Fermi level depends much on the projection."], "values": {"filled_shells": {"La 5d": {"electrons_per_atom": 1.8, "centre_eV": -2.31, "lower_mark_eV": -7.0, "upper_mark_eV": -0.3}, "La 4f": {"electrons_per_atom": 0.2, "centre_eV": -2.37, "lower_mark_eV": -6.6, "upper_mark_eV": -0.2}, "C 2p": {"electrons_per_atom": 3.0, "centre_eV": -1.95, "lower_mark_eV": -2.4, "upper_mark_eV": -1.6}, "N 2p": {"electrons_per_atom": 3.8, "centre_eV": -3.4, "lower_mark_eV": -3.8, "upper_mark_eV": -3.0}, "F 2p": {"electrons_per_atom": 5.5, "centre_eV": -8.12, "lower_mark_eV": -8.2, "upper_mark_eV": -7.9}}, "states_at_the_fermi_level_per_eV_per_atom": 0.36, "mean_states_per_eV_per_atom_in_ranges_from_the_fermi_level": {"−1.5 to 0 eV": 0.27, "−0.3 to 0 eV": 0.32, "0 to 0.3 eV": 0.37, "0 to 1.5 eV": 0.56}, "shares_at_the_fermi_level_percent": {"La 5d": 78, "La 4f": 14, "F 2p": 2, "N 2p": 1, "C 2p": 1, "the rest": 4}, "states_at_the_fermi_level_per_eV_per_atom_of_its_element": {"La 5d": 0.56, "La 4f": 0.1, "C 2p": 0.054, "N 2p": 0.03, "F 2p": 0.025}}, "structure": {"cell": {"a": 16.539, "b": 3.719, "c": 7.591, "beta": 105.59}, "sites": [["La", "4i", 0.163, 0, 0.1003], ["La", "4i", 0.174, 0, 0.5683], ["La", "4i", 0.4919, 0, 0.7602], ["C", "2a", 0, 0, 0], ["N", "4i", 0.3315, 0, 0.6645], ["F", "2c", 0, 0, 0.5], ["F", "4i", 0.3399, 0, 0.173]], "relaxed_in": "r²SCAN", "starting_structure": "a calculated one from the Alexandria database"}, "ground_state": {"method": "r²SCAN", "program": "our DFT code", "energy_above_hull_meV_per_atom": 44, "magnetic_order": "none"}, "notes_on_the_results": {"notes": ["Within 1.5 eV of the Fermi level the density of states, per eV and atom and averaged over about 0.1 eV, is highest (0.95) at the upper end of that range. Within 1.5 eV of the Fermi level it is lowest (0.15) at −1.40 eV."]}, "run_times": {"this_property": ["Our DFT code, r²SCAN single point with density of states (12 atoms, 500 k-points, 2,916-point k-mesh for the density of states): 79 s on 16 vCPUs (AMD EPYC)."]}}